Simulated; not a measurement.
{"formula": "Cu2MoS4", "space_group": "P-42m", "property": "point defect", "of": {"defect": "interstitial Mo"}, "method": {"name": "r²SCAN+rVV10 supercell at one k-point, searched from several starting structures in PBEsol, corrected for its size, and set against HSE06's band edges", "program": "VASP 6.6.1, with our DFT code for the band edges and the permittivity, and pydefect 0.10.1 for the correction"}, "notes": ["Charges from +4 to −2 were calculated, in a supercell of 56 atoms whose images lie 10.7 Å apart. There, at one mean-value k-point, away from Γ, VASP relaxed 22 defect structures with PBEsol, and then, with r²SCAN+rVV10, the best at each charge that the defect held. A relaxation stops, often at its first step in the second functional, once it is predicted to gain under 4 meV more in the first or 8 meV in the second, and that gain is counted. One that runs out of steps may have up to 50 meV left. The size correction (after Kumagai and Oba) uses a static permittivity of 5.0 to 7.7 by axis.", "The remaining notes are on the crystal's structure and ground state.", "r²SCAN+rVV10 puts Cu's and Ag's filled d levels too high, so such a compound's gap is typically 0.6 to 1.1 eV too narrow, and can close."], "caution": "Some of these results are doubtful; see the notes after them.", "values": {"host_band_gap_eV": 1.83, "stable_charges": [2, 1, 0, -1], "transition_levels": [{"charges": "+2/+1", "above_valence_band_eV": 0.51, "below_conduction_band_eV": 1.32}, {"charges": "+1/0", "above_valence_band_eV": 1.35, "below_conduction_band_eV": 0.48}, {"charges": "0/-1", "above_valence_band_eV": 1.77, "below_conduction_band_eV": 0.06}], "formation_energy_with_fermi_level_at_valence_band_top_eV": {"+3": 3.03, "+2": 2.65, "+1": 3.16, "0": 4.51, "-1": 6.28, "-2": 8.85}, "formation_energy_with_fermi_level_in_mid_gap_eV": 4.07, "growth_for_these_energies": {"favours_the_defect": "most", "chemical_potentials_from_elements_at_0_K_eV": {"Mo": -2.15}, "in_equilibrium_with": ["the phases into which the crystal would decompose, in its place", "solid MoS₂ from the Materials Project", "solid CuS from our own calculations", "solid Cu₃S₂ (structure by analogy)"]}, "opposite_growth": {"chemical_potentials_from_elements_at_0_K_eV": {"Mo": -2.85}, "in_equilibrium_with": ["the phases into which the crystal would decompose, in its place", "solid MoS₂ from the Materials Project", "solid CuS from our own calculations", "solid CuS₂ from the Materials Project"], "adds_to_formation_energy_eV": 0.7}, "unpaired_electrons": {"+2": 2, "+1": null, "0": null, "-1": null}, "capture_of_a_carrier": {"charge_before": 2, "captures": "electron", "zero_phonon_line_eV": 1.32, "relaxation_energy_eV": 0.09, "mean_phonon_energy_meV": null, "huang_rhys_factor": null, "classical_barrier_to_nonradiative_capture_eV": null, "emission_peak_if_radiative_eV": 1.23, "emission_width_at_300_K_eV": 0.16}}, "structure": {"cell": {"a": 5.36, "c": 5.166}, "sites": [["Cu", "2e", 0.5, 0, 0], ["Mo", "1a", 0, 0, 0], ["S", "4n", 0.2404, 0.2404, 0.2494]], "relaxed_in": "r²SCAN+rVV10", "starting_structure": "a calculated one from the Alexandria database"}, "ground_state": {"method": "r²SCAN+rVV10", "program": "our DFT code", "energy_above_hull_meV_per_atom": 75, "magnetic_order": "none"}, "notes_on_the_results": {"notes": ["Aligned by the mean electrostatic potential, HSE06's valence-band top lies 0.49 eV below r²SCAN+rVV10's, and its conduction-band bottom 0.18 eV above r²SCAN+rVV10's, whose gap is 1.16 eV with the supercell's settings. Unless it is said below, a deep level stays put while those edges move, so its depth changes by that edge's shift.", "At a charge of +2, with two unpaired electrons and 74% of the atoms' spin on one Mo, it has 5 S at 2.35 to 2.52 Å, 1 Mo at 2.75 Å and 2 Cu at 2.77 Å. At a charge of +1, with three unpaired electrons and 69% of the atoms' spin on one Mo, it has 5 S at 2.36 to 2.54 Å, 2 Cu at 2.79 Å and 1 Mo at 2.83 Å. At a charge of 0, it has 6 S at 2.42 to 2.71 Å, 1 Mo at 2.49 Å and 2 Cu at 2.71 Å. At a charge of −1, with one unpaired electron and 64% of the atoms' spin on three Mo, it has 5 S at 2.34 to 2.68 Å, 1 Mo at 2.68 Å and 2 Cu at 2.70 to 2.75 Å.", "These energies put the crystal 75 meV per atom above its competing phases of other formulas, so it is taken as level with them, which narrows the chemical potentials' range or fixes them. From its element at 0 K, whatever else that would form, it costs 2.15 eV less.", "At a charge of +2 the defect can capture an electron from the conduction-band bottom, which frees 1.32 eV. The atoms then move, by 1.8 amu^½ Å in mass-weighted distance, and give 0.09 eV to phonons, so the emission peaks at 1.23 eV. They relax too little within the cell for the phonons' energy to be told from noise, but by a classical estimate the band is 0.16 eV wide at half its height at 300 K. As it came, that energy is 28 meV, for a Huang–Rhys factor of 3.1, which is only for information. The two states' parabolas cross 4.3 eV up, which is the classical barrier to capture without light. Any error in HSE06's gap passes into these energies. With so little relaxation the barrier can't be told from noise either. In our tests in GaN, this method's emission peaks were 0.15 to 0.9 eV too low.", "Where Mo has a partly filled d or f shell, its levels are less sure, since r²SCAN misplaces such a shell. The spin isn't settled, since with one unpaired electron the charge of +1 lies only about 0.14 eV higher than with three; and with two unpaired electrons the charge of 0 lies only about 0.10 eV higher than with none; and with three unpaired electrons the charge of −1 lies only about 0.15 eV higher than with one.", "These numbers aren't settled, and are only for information. With the Fermi level at the valence-band top, the formation energy came out at 4.05 eV at a charge of +4.", "No growth is in equilibrium with so unstable a crystal. Its own atoms' chemical potentials are on average 0.08 eV higher than those that are used, and one element's may be many times that, which would shift the formation energies, but not the levels.", "At a charge of −2, where it isn't stable, the last carriers may be the band's own, which only so small a cell holds near the defect. The size correction reaches 2.7 eV, so the energy at a charge of +3 is less sure. The level (0/−1) lies inside r²SCAN's own conduction band, and would leave the gap if it moved with that edge to HSE06's. The level (0/−1) lies so near the conduction-band bottom that the charge −1 may not be stable. Each charge's spin was chosen at a k-point that splits degenerate levels, and in PBEsol unless another came close there, so a higher one may be the true one. Only its likeliest places were calculated, so a lower one may have been missed. Only the nearest neighbours are listed, so longer bonds may be left out.", "The remaining notes are on the crystal's structure and ground state.", "Another structure of this formula, one built by analogy with a form of Cu₂WS₄, in space group I-42m, lies 7 meV per atom below the crystal."], "on_the_method": {"known_error": "This sort of defect wasn't checked systematically, but donors' levels deeper than 0.1 eV were 0.4 eV from measured ones on average, and anion vacancies' 0.6 eV; formation energies were 0.5 eV off for Schottky and Frenkel pairs, nearly all in halides, and a like calculation of neutral oxygen vacancies was 0.8 eV off."}}, "run_times": {"this_property": ["Our DFT code, r²SCAN single point, 2 runs (7 atoms): 6 s (54 k-points) and 12 s (250 k-points) on 4 vCPUs (AMD EPYC).", "Our DFT code, r²SCAN single point with band energies, 2 runs (7 atoms, 54 k-points): 8 s (bands at 62 k-points) and 10 s (bands at 24 k-points) on 4 vCPUs (AMD EPYC).", "Our DFT code, HSE06 single point with band energies (7 atoms, 108 k-points, bands at 7 k-points): 61 s on 16 vCPUs (AMD EPYC).", "Our DFT code, r²SCAN single point with band energies (7 atoms, 128 k-points, bands at 4 k-points): 7 s on 4 vCPUs (Intel Xeon).", "Our DFT code, r²SCAN DFPT Γ-point phonons, permittivity and Born charges with their ground state (7 atoms, 96 k-points, further k-points of its own for the field's response): 15 s on 16 vCPUs (AMD EPYC).", "pydefect, finite-size charge corrections, 29 runs: 2 to 3 s each on 4 vCPUs (AMD EPYC), summing to 64 s.", "Its runs, timed or not, include those on the perfect crystal, and any on an element, but not those behind its hull of competing phases."]}}